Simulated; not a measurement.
{"formula": "CrMnPt6", "space_group": "P-6m2", "property": "magnetic ground state among collinear orders", "method": {"name": "r²SCAN", "program": "dft", "known_error": "On metals of V to Ni other than oxides and halides in our tests, it told rightly whether a magnet has a net moment or is an antiferromagnet in 82 of 96, made strong magnets' net moments 14% too large on average, and gave moments to 13 of 22 that have no magnetic order. Its competing phases and elements may have used any of our builds. Put on one zero, their energies agreed within 0.13 meV per atom in nine of ten, but about one magnetic run in fifty ended in another state."}, "notes": ["The moments are spins alone, and a site's is that within a sphere whose radius is about 0.4 of its atom's shortest bond.", "A label such as Pt1 counts that element's sites, in the structure's order.", "The values with spin–orbit coupling rest on a further run, with no atom moved and the spins started along c. All the others leave it out.", "r²SCAN puts the magnetic metals Cr, Fe and Co too low in energy beside many of their compounds, so one that has been made can seem unstable, most of all where that element is among its competing phases.", "Plain r²SCAN's moments in the antiferromagnetic metals that we tested were about right where the measured ones are large, but 1 to 2 μB too high where those are about 2 μB or less. Plain r²SCAN also gives moments, small or large, to many metals that have no magnetic order."], "caution": "Some of these results are doubtful; see the notes after them.", "values": {"magnetic_order": "antiferromagnetic", "kind_of_order_is_decided_in_this_method": true, "net_moment_μB_per_formula_unit": 0.0, "site_moments_μB": {"Cr": [3.18, -3.18], "Mn": [4.1, -4.1], "Pt1": [0.06, -0.06, 0.02, -0.02], "Pt2": [0.08, -0.08, 0.02, -0.02]}, "with_spin_orbit": {"sizes_of_spin_moments_μB": {"Cr": 3.16, "Mn": 4.08}}, "without_it_on_the_same_k_points": {"sizes_of_spin_moments_μB": {"Cr": 3.17, "Mn": 4.1}}, "list_of_orders": [{"order": "the ground state's order (spins opposed in half of the Cr–Mn pairs at 3.92 Å, all of the Cr–Cr pairs at 4.57 Å, none of the Mn–Mn pairs at 4.57 Å and 2/3 at 5.51 Å)", "energy_meV_per_magnetic_atom": -43}, {"order": "spins opposed in half of the Cr–Mn pairs at 3.92 Å, all of the Cr–Cr pairs at 4.57 Å, all of the Mn–Mn pairs at 4.57 Å and 2/3 at 5.51 Å", "energy_meV_per_magnetic_atom": -31}, {"order": "spins opposed in half of the Cr–Mn pairs at 3.92 Å, all of the Cr–Cr pairs at 4.57 Å, all of the Mn–Mn pairs at 4.57 Å and none at 5.51 Å", "energy_meV_per_magnetic_atom": -21}, {"order": "Cr opposed to Mn (spins opposed in all of the Cr–Mn pairs at 3.92 Å, none of the Cr–Cr pairs at 4.57 Å, none of the Mn–Mn pairs at 4.57 Å and none at 5.51 Å)", "energy_meV_per_magnetic_atom": -11.2}, {"order": "parallel spins", "energy_meV_per_magnetic_atom": 0}]}, "structure": {"cell": {"a": 5.493, "c": 4.589}, "sites": [["Cr", "1a", 0, 0, 0], ["Mn", "1d", "1/3", "2/3", 0.5], ["Pt", "3j", 0.5006, 0.4994, 0], ["Pt", "3k", 0.8344, 0.1656, 0.5]], "relaxed_in": "r²SCAN", "starting_structure": "a calculated one from the Open Quantum Materials Database"}, "ground_state": {"method": "r²SCAN", "program": "dft", "energy_above_hull_meV_per_atom": 72}, "notes_on_the_results": {"notes": ["By their coarse meshes of k-points, the list's energies can be several meV off.", "Another structure of this formula, one from the Materials Project in space group P4/mmm, lies 67 meV per atom below the crystal.", "Spins are opposed in half of the Cr–Mn pairs at 3.91 Å and in all of the Cr–Cr pairs at 4.59 Å.", "This is the lowest state found from ten collinear starts. The list's distances and energies, per Cr or Mn atom, are from rougher runs with fewer k-points, on the structure relaxed from parallel spins. With the two compared states relaxed and with the full k-points, this state lies 40 meV per Cr or Mn atom below parallel spins. The list leaves out further states, from −14.1 up."]}}